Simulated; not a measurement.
{"subject": "A step of wet etching: the Si–O bond of Si(OH)₃–OC₂H₅, attacked in water by water, helped by H₃PO₄, with 3 further water molecules", "context": "The cluster is a free molecule that stands for one site of deposited SiO₂, with no lattice to hold it. The etchant is met in hot phosphoric acid. Clusters and etchants are crossed systematically, so this needn't be a workable etch, and one step's rate isn't a film's etch rate.", "cluster_smiles": "CC[O:2][Si:1](O)(O)O", "etchant_smiles": "[OH2:3].OP(O)(O)=O", "numbered_atoms": "1 is the centre, 2 leaves it, and 3 or an atom like it attacks. Protons on N, O, S and halogens are free to move, so the names are of the starting forms.", "total_charge": 0, "method": {"search": "A learned potential (OrbMol-v2), with a correction for the solvent that we fitted to DFT, searched at random for the complexes, intermediates and saddles, with protons passing directly or by way of the other molecules. It kept only paths on which the named etchant breaks the named bond, though a water may bind the centre too, and which leave the cluster's other bonds whole. So an attack by another of the molecules, on another bond or on a capping group may be faster. Most of that search ran on a quicker network that we taught to copy the potential, which then refined the lowest. All structures are closed shells, so no path by way of radicals, or of the solid's own electrons and holes, was searched.", "structures_and_vibrations": "B3LYP-D4 in PySCF, in a C-PCM continuum of water with SMD's radii (but at least 2 Å for metals), then converged the lowest candidates, followed each saddle downhill to both its ends by relaxations in short steps, and gave the vibrations, by differences of its forces. Its basis is def2-SVP on H to F, and def2-TZVP on heavier atoms without the main groups' f functions, with diffuse functions on N, chalcogens and halogens. Every structure, vibration and energy here is from DFT or beyond. ", "energies": "Final energies are single points by PySCF, in the def2-TZVPD basis with density fitting, in SMD's continuum of water at 25 °C, with SMD18's radii for Br and I and at least 2 Å for each metal. Elements past Kr have def2's scalar-relativistic core potentials, and there is no other relativity, no spin–orbit coupling and no counterpoise correction. The second continuum is C-PCM, with 1.2 times the van der Waals radii (1.32 Å for H, and at least 2.4 Å for metals) and no surface tensions. The values in a vacuum are on the same structures. There most ions with two or more negative charges don't bind their last electrons, which only the basis holds in. CCSD(T) is a composite estimate of its basis limit in a vacuum, with ωB97M-V's solvation energy added: Hartree–Fock in quadruple zeta, MP2's correlation extrapolated from triple and quadruple zeta (both by PySCF), and Psi4's DLPNO-CCSD(T) less its local MP2 in triple zeta, with its normal cut-offs, but for a tight one on pairs and looser ones on triples. The bases are jun-cc-pV(n+d)Z for H, B to F and Al to Cl, cc-pwCVnZ for the d block, and aug-cc-pwCVnZ less its highest diffuse shell for the heavier p block, with core potentials from Cu on. The d block's outer cores and the heavier p block's d shells are correlated, and other cores are frozen. On 14 small reactions of ours, the local approximation was 0.014 eV (0.6% of their mean size) from canonical CCSD(T) on average, and at most 0.04 eV (3%), and bound every complex a little too weakly.", "charges_and_bond_orders": "Charges, Wiberg's bond orders (both in intrinsic atomic orbitals) and frontier levels are ωB97M-V's in SMD. Atoms are numbered by their lines in that point's own structure, and angles are in degrees.", "free_energies": "A free energy adds to each method's energy the zero-point and thermal terms of a rigid rotor and harmonic oscillator, with Grimme's free-rotor entropy for soft modes, at 1 mol/L. Each state is the lowest arrangement that was found for it, with no symmetry number or entropy of conformers, so values are for one bond. Changes of conformer and of hydrogen bonds, the moves of protons away from an intermediate's centre or within the reactants' and products' complexes, and a metal's uptake of water are all taken to be fast.", "barriers_and_rates": "The barrier is the largest rise in free energy along the path, from the separate reactants, their complex, or any intermediate that is reached before that rise's top. B3LYP-D4, with estimated thermal terms, judges which minima off the path are so reached. But where such a minimum seemed deep enough to raise the barrier, and its way in lay within about 30 kJ/mol of that top, ωB97M-V at 25 °C settles it for all methods. Every method's barrier is along the path that is lowest by ωB97M-V, which needn't be its own lowest. Rates are Eyring's, with no tunnelling or recrossing. The continuum is that of pure water at 25 °C at every temperature, which is a rough stand-in for a hot or concentrated bath, and its own entropy is counted in the energy. Bringing molecules together costs a gas's entropy here, so a barrier from the separate reactants probably grows too fast with temperature, by roughly 15 kJ/mol in 100 K, and these rates give no reliable activation energy."}, "known_errors": "These calculations missed their check against measurements, in every method. On 31 measured rates of molecules in water, ωB97M-V's barriers are 13 kJ/mol (17%) off on average, which is over a hundredfold in rate. It orders 49 of 53 clearly different pairs of molecules' rates rightly, but its differences are about as far off as the measured ones are large. Against 19 etch rates of Si, Ge and their compounds, each taken as one site's barrier, it's 27 kJ/mol (30%) off, and orders only 16 of 21 clear pairs rightly, so it doesn't predict selectivities. Its 22 activation energies are 30 kJ/mol (51%) too low on average. No molecule tested an oxidation, fluoride's attack on Si, or any bond of Si or Ge but Si–O, and nothing tested HfO₂, ZrO₂, a low-k film or any III–V compound but AlN. For Si–O bonds, ωB97M-V's barriers are 13 kJ/mol (19%) too high on average for four methylsiloxanes with H₃O⁺ and OH⁻, but 30 (30%) too low against six etch rates of silica. Water's own path also runs in such a bath, so a barrier above water's doesn't mean that this etchant slows the step. In our own tests, three new searches in place of the one, with an earlier and less thorough way of following them up, moved 102 barriers by 4 kJ/mol (6%) on average, 13 of them by over 10, and by at most 26. Converging and vibrating the structures again in a triple-zeta basis on every atom moved 21 smaller cases' barriers by 1.2 kJ/mol (1.4%) on average, and by at most 4. The forces leave out the grid's response. Adding it, on a finer grid, moved 34 structures' free energies by 0.3 kJ/mol on average (0.4% of a typical barrier), and by at most 3.", "separate_reactants": {"about": "The zero of every level is the cluster alone at 1 mol/L, and the etchant together with its waters at 1 mol/L, each in the continuum.", "cluster": {"centre": "Si4", "centre's_charge": 1.95, "centre's_neighbours": [{"atoms": "Si4–O3", "group": "O(C), which leaves", "length_ang": 1.627, "bond_order": 0.74, "charge": -0.77, "hydrogen_bonds_accepted": 0}, {"atoms": "Si4–O5", "group": "OH", "length_ang": 1.637, "bond_order": 0.75, "charge": -0.91, "hydrogen_bonds_accepted": 0, "angle_from_the_leaving_atom": 102}, {"atoms": "Si4–O6", "group": "OH", "length_ang": 1.637, "bond_order": 0.75, "charge": -0.91, "hydrogen_bonds_accepted": 0, "angle_from_the_leaving_atom": 114}, {"atoms": "Si4–O7", "group": "OH", "length_ang": 1.637, "bond_order": 0.75, "charge": -0.92, "hydrogen_bonds_accepted": 0, "angle_from_the_leaving_atom": 114}], "highest_filled_eV": -10.734, "lowest_empty_eV": 0.693, "imaginary_modes_counted_as_real_per_cm": ["8i"]}, "etchant_with_its_waters": {"molecules": "H₃PO₄ + 4 H₂O", "highest_filled_eV": -11.133}}, "mechanism": "associative: the centre takes a new group, and the bond breaks afterwards", "lowest_path_found": [{"point": "the reactants' complex", "molecules": "SiC₂H₈O₄ + H₂PO₄⁻ + H₃O⁺ + 3 H₂O", "free_energy_at_25_C_kJ_per_mol": {"PBE0-D3(BJ)": 13.4, "r²SCAN-D4": 9.8, "LC-ωPBE-D3(BJ)": 21.8, "ωB97M-V in C-PCM": 29.2}, "energy_without_thermal_terms_by_ωB97M-V_kJ_per_mol": -47.8, "centre": "Si4", "centre's_charge": 1.93, "centre's_neighbours": [{"atoms": "Si4–O3", "group": "O(C), which leaves", "length_ang": 1.655, "bond_order": 0.67, "charge": -0.73, "hydrogen_bonds_accepted": 1}, {"atoms": "Si4–O5", "group": "OH", "length_ang": 1.618, "bond_order": 0.8, "charge": -0.93, "hydrogen_bonds_accepted": 0, "angle_from_the_leaving_atom": 107}, {"atoms": "Si4–O6", "group": "OH", "length_ang": 1.633, "bond_order": 0.76, "charge": -0.91, "hydrogen_bonds_accepted": 0, "angle_from_the_leaving_atom": 112}, {"atoms": "Si4–O7", "group": "OH", "length_ang": 1.632, "bond_order": 0.75, "charge": -0.91, "hydrogen_bonds_accepted": 1, "angle_from_the_leaving_atom": 109}]}, {"point": "saddle 1", "what": "Between the two ends of its descents, Si4–O15 forms and H28 moves from O11 to O3.", "unstable_mode_per_cm": "480i", "that_mode_mostly_changes": ["O3–H28", "O11–H28"], "free_energy_at_25_C_kJ_per_mol": {"ωB97M-V": 59.4, "PBE0-D3(BJ)": 59.7, "r²SCAN-D4": 50.9, "LC-ωPBE-D3(BJ)": 60.9, "ωB97M-V in C-PCM": 59.5}, "energy_without_thermal_terms_by_ωB97M-V_kJ_per_mol": -8.1, "note": "By ωB97M-V, with the thermal terms, it lies under a neighbouring minimum, and so is no barrier from that side.", "centre": "Si4", "centre's_charge": 1.88, "centre's_neighbours": [{"atoms": "Si4–O3", "group": "O(C), which leaves", "length_ang": 1.763, "bond_order": 0.52, "charge": -0.66, "hydrogen_bonds_accepted": 1}, {"atoms": "Si4–O5", "group": "OH", "length_ang": 1.658, "bond_order": 0.72, "charge": -0.92, "hydrogen_bonds_accepted": 0, "angle_from_the_leaving_atom": 94}, {"atoms": "Si4–O6", "group": "OH", "length_ang": 1.644, "bond_order": 0.74, "charge": -0.94, "hydrogen_bonds_accepted": 0, "angle_from_the_leaving_atom": 98}, {"atoms": "Si4–O7", "group": "OH", "length_ang": 1.654, "bond_order": 0.73, "charge": -0.91, "hydrogen_bonds_accepted": 0, "angle_from_the_leaving_atom": 94}, {"atoms": "Si4–O15", "group": "OH₂", "length_ang": 2.025, "bond_order": 0.32, "charge": -0.71, "hydrogen_bonds_accepted": 0, "angle_from_the_leaving_atom": 178}], "other_changing_bonds": [{"atoms": "O3–H28", "length_ang": 1.253, "bond_order": 0.36}, {"atoms": "O11–H28", "length_ang": 1.156, "bond_order": 0.47}]}, {"point": "intermediate 1", "what": "an adduct", "molecules": "SiC₂H₁₁O₅⁺ + H₂PO₄⁻ + 3 H₂O", "free_energy_at_25_C_kJ_per_mol": {"ωB97M-V": 65.7, "PBE0-D3(BJ)": 67.3, "r²SCAN-D4": 58.6, "LC-ωPBE-D3(BJ)": 67.4, "ωB97M-V in C-PCM": 68.7}, "energy_without_thermal_terms_by_ωB97M-V_kJ_per_mol": -14.6, "centre": "Si4", "centre's_charge": 1.88, "centre's_neighbours": [{"atoms": "Si4–O3", "group": "OH(C), which leaves", "length_ang": 1.841, "bond_order": 0.43, "charge": -0.57, "hydrogen_bonds_accepted": 0}, {"atoms": "Si4–O5", "group": "OH", "length_ang": 1.636, "bond_order": 0.74, "charge": -0.94, "hydrogen_bonds_accepted": 0, "angle_from_the_leaving_atom": 91}, {"atoms": "Si4–O6", "group": "OH", "length_ang": 1.655, "bond_order": 0.72, "charge": -0.89, "hydrogen_bonds_accepted": 1, "angle_from_the_leaving_atom": 94}, {"atoms": "Si4–O7", "group": "OH", "length_ang": 1.643, "bond_order": 0.76, "charge": -0.9, "hydrogen_bonds_accepted": 0, "angle_from_the_leaving_atom": 89}, {"atoms": "Si4–O8", "group": "OH₂", "length_ang": 1.943, "bond_order": 0.38, "charge": -0.7, "hydrogen_bonds_accepted": 0, "angle_from_the_leaving_atom": 178}]}, {"point": "saddle 2", "what": "Between the two ends of its descents, H25 moves from O8 to O16.", "unstable_mode_per_cm": "470i", "that_mode_mostly_changes": ["O8–H25", "O16–H25"], "free_energy_at_25_C_kJ_per_mol": {"ωB97M-V": 66.3, "PBE0-D3(BJ)": 63.0, "r²SCAN-D4": 53.3, "LC-ωPBE-D3(BJ)": 64.2, "ωB97M-V in C-PCM": 71.3}, "energy_without_thermal_terms_by_ωB97M-V_kJ_per_mol": -5.2, "centre": "Si4", "centre's_charge": 1.88, "centre's_neighbours": [{"atoms": "Si4–O3", "group": "OH(C), which leaves", "length_ang": 1.927, "bond_order": 0.38, "charge": -0.57, "hydrogen_bonds_accepted": 0}, {"atoms": "Si4–O5", "group": "OH", "length_ang": 1.655, "bond_order": 0.73, "charge": -0.91, "hydrogen_bonds_accepted": 0, "angle_from_the_leaving_atom": 86}, {"atoms": "Si4–O6", "group": "OH", "length_ang": 1.68, "bond_order": 0.66, "charge": -0.87, "hydrogen_bonds_accepted": 1, "angle_from_the_leaving_atom": 86}, {"atoms": "Si4–O7", "group": "OH", "length_ang": 1.639, "bond_order": 0.76, "charge": -0.93, "hydrogen_bonds_accepted": 0, "angle_from_the_leaving_atom": 92}, {"atoms": "Si4–O8", "group": "OH", "length_ang": 1.786, "bond_order": 0.51, "charge": -0.79, "hydrogen_bonds_accepted": 1, "angle_from_the_leaving_atom": 178}], "other_changing_bonds": [{"atoms": "O8–H25", "length_ang": 1.252, "bond_order": 0.38}, {"atoms": "O16–H25", "length_ang": 1.168, "bond_order": 0.46}]}, {"point": "intermediate 2", "what": "an adduct", "molecules": "SiC₂H₁₀O₅ + H₃PO₄ + 3 H₂O", "free_energy_at_25_C_kJ_per_mol": {"ωB97M-V": 64.2, "PBE0-D3(BJ)": 64.8, "r²SCAN-D4": 60.7, "LC-ωPBE-D3(BJ)": 67.7, "ωB97M-V in C-PCM": 68.5}, "energy_without_thermal_terms_by_ωB97M-V_kJ_per_mol": -14.7, "centre": "Si4", "centre's_charge": 1.89, "centre's_neighbours": [{"atoms": "Si4–O3", "group": "OH(C), which leaves", "length_ang": 2.053, "bond_order": 0.3, "charge": -0.57, "hydrogen_bonds_accepted": 0}, {"atoms": "Si4–O5", "group": "OH", "length_ang": 1.682, "bond_order": 0.67, "charge": -0.88, "hydrogen_bonds_accepted": 1, "angle_from_the_leaving_atom": 83}, {"atoms": "Si4–O6", "group": "OH", "length_ang": 1.66, "bond_order": 0.69, "charge": -0.87, "hydrogen_bonds_accepted": 1, "angle_from_the_leaving_atom": 85}, {"atoms": "Si4–O7", "group": "OH", "length_ang": 1.656, "bond_order": 0.73, "charge": -0.91, "hydrogen_bonds_accepted": 0, "angle_from_the_leaving_atom": 82}, {"atoms": "Si4–O8", "group": "OH", "length_ang": 1.702, "bond_order": 0.65, "charge": -0.94, "hydrogen_bonds_accepted": 0, "angle_from_the_leaving_atom": 177}]}, {"point": "saddle 3", "what": "Between the two ends of its descents, Si4–O3 breaks.", "unstable_mode_per_cm": "124i", "that_mode_mostly_changes": ["O3–Si4"], "free_energy_at_25_C_kJ_per_mol": {"ωB97M-V": 63.0, "PBE0-D3(BJ)": 65.7, "r²SCAN-D4": 60.7, "LC-ωPBE-D3(BJ)": 68.5, "ωB97M-V in C-PCM": 66.6}, "energy_without_thermal_terms_by_ωB97M-V_kJ_per_mol": -13.1, "note": "By ωB97M-V, with the thermal terms, it lies under a neighbouring minimum, and so is no barrier from that side.", "centre": "Si4", "centre's_charge": 1.9, "centre's_neighbours": [{"atoms": "Si4–O3", "group": "OH(C), which leaves", "length_ang": 2.248, "bond_order": 0.22, "charge": -0.58, "hydrogen_bonds_accepted": 0}, {"atoms": "Si4–O5", "group": "OH", "length_ang": 1.665, "bond_order": 0.69, "charge": -0.88, "hydrogen_bonds_accepted": 1, "angle_from_the_leaving_atom": 80}, {"atoms": "Si4–O6", "group": "OH", "length_ang": 1.649, "bond_order": 0.71, "charge": -0.87, "hydrogen_bonds_accepted": 1, "angle_from_the_leaving_atom": 83}, {"atoms": "Si4–O7", "group": "OH", "length_ang": 1.652, "bond_order": 0.74, "charge": -0.91, "hydrogen_bonds_accepted": 0, "angle_from_the_leaving_atom": 79}, {"atoms": "Si4–O8", "group": "OH", "length_ang": 1.682, "bond_order": 0.68, "charge": -0.94, "hydrogen_bonds_accepted": 0, "angle_from_the_leaving_atom": 176}]}, {"point": "the products' complex", "molecules": "SiH₄O₄ + H₃PO₄ + C₂H₆O + 3 H₂O", "free_energy_at_25_C_kJ_per_mol": {"ωB97M-V": 10.2, "PBE0-D3(BJ)": -0.4, "r²SCAN-D4": -1.3, "LC-ωPBE-D3(BJ)": 8.2, "ωB97M-V in C-PCM": 5.5}, "energy_without_thermal_terms_by_ωB97M-V_kJ_per_mol": -57.7, "centre": "Si4", "centre's_charge": 1.95, "centre's_neighbours": [{"atoms": "Si4–O3", "group": "OH(C), which leaves", "length_ang": 3.6, "bond_order": 0, "charge": -0.61, "hydrogen_bonds_accepted": 1}, {"atoms": "Si4–O5", "group": "OH", "length_ang": 1.632, "bond_order": 0.76, "charge": -0.91, "hydrogen_bonds_accepted": 0}, {"atoms": "Si4–O6", "group": "OH", "length_ang": 1.641, "bond_order": 0.73, "charge": -0.9, "hydrogen_bonds_accepted": 1}, {"atoms": "Si4–O7", "group": "OH", "length_ang": 1.625, "bond_order": 0.78, "charge": -0.94, "hydrogen_bonds_accepted": 0}, {"atoms": "Si4–O8", "group": "OH", "length_ang": 1.641, "bond_order": 0.72, "charge": -0.88, "hydrogen_bonds_accepted": 1}]}], "barrier": {"at_25_C_kJ_per_mol": {"ωB97M-V": 66.3, "PBE0-D3(BJ)": 67.3, "r²SCAN-D4": 60.7, "LC-ωPBE-D3(BJ)": 68.5, "ωB97M-V in C-PCM": 71.3}, "range_over_the_methods_kJ_per_mol": 10.6, "that_range_as_percent_of_ωB97M-V's_barrier": 16, "by_ωB97M-V_it_runs": "from the separate reactants to saddle 2", "its_parts_by_ωB97M-V_kJ_per_mol": {"energy_in_a_vacuum": -51.8, "the_continuum": 46.5, "zero_point_energy": 8.0, "thermal_enthalpy": -5.8, "minus_T_times_entropy": 69.3}, "the_same_rise_by_the_structures'_B3LYP-D4_kJ_per_mol": 65.2}, "rates": [{"celsius": 25, "barrier_by_ωB97M-V_kJ_per_mol": 66.3, "log10_of_the_rate_per_second_with_1_mol_per_L_of_etchant": {"ωB97M-V": 1.2, "PBE0-D3(BJ)": 1.0, "r²SCAN-D4": 2.2, "LC-ωPBE-D3(BJ)": 0.8, "ωB97M-V in C-PCM": 0.3}, "log10_of_the_dilute_rate_constant_from_the_separate_reactants_by_ωB97M-V_L_per_mol_s": 1.2}, {"celsius": 80, "barrier_by_ωB97M-V_kJ_per_mol": 79.3, "log10_of_the_rate_per_second_with_1_mol_per_L_of_etchant": {"ωB97M-V": 1.1, "PBE0-D3(BJ)": 1.1, "r²SCAN-D4": 2.1, "LC-ωPBE-D3(BJ)": 0.9, "ωB97M-V in C-PCM": 0.4}}, {"celsius": 160, "barrier_by_ωB97M-V_kJ_per_mol": 98.3, "log10_of_the_rate_per_second_with_1_mol_per_L_of_etchant": {"ωB97M-V": 1.1, "PBE0-D3(BJ)": 1.2, "r²SCAN-D4": 2.0, "LC-ωPBE-D3(BJ)": 1.0, "ωB97M-V in C-PCM": 0.5}}], "another_path": {"mechanism": "associative: the centre takes a new group, and the bond breaks afterwards", "points": ["the reactants' complex", {"point": "saddle 4", "what": "Between the two ends of its descents, Si4–O15 forms.", "unstable_mode_per_cm": "164i", "that_mode_mostly_changes": ["Si4–O15"], "free_energy_at_25_C_kJ_per_mol": {"ωB97M-V": 56.1, "PBE0-D3(BJ)": 60.7, "r²SCAN-D4": 54.4, "LC-ωPBE-D3(BJ)": 59.9, "ωB97M-V in C-PCM": 53.3}, "energy_without_thermal_terms_by_ωB97M-V_kJ_per_mol": -8.5, "note": "By ωB97M-V, with the thermal terms, it lies under a neighbouring minimum, and so is no barrier from that side.", "centre": "Si4", "centre's_charge": 1.89, "centre's_neighbours": [{"atoms": "Si4–O3", "group": "O(C), which leaves", "length_ang": 1.704, "bond_order": 0.6, "charge": -0.73, "hydrogen_bonds_accepted": 1}, {"atoms": "Si4–O5", "group": "OH", "length_ang": 1.665, "bond_order": 0.69, "charge": -0.88, "hydrogen_bonds_accepted": 1, "angle_from_the_leaving_atom": 96}, {"atoms": "Si4–O6", "group": "OH", "length_ang": 1.64, "bond_order": 0.76, "charge": -0.93, "hydrogen_bonds_accepted": 0, "angle_from_the_leaving_atom": 102}, {"atoms": "Si4–O7", "group": "OH", "length_ang": 1.643, "bond_order": 0.76, "charge": -0.9, "hydrogen_bonds_accepted": 0, "angle_from_the_leaving_atom": 99}, {"atoms": "Si4–O15", "group": "OH₂", "length_ang": 2.269, "bond_order": 0.22, "charge": -0.75, "hydrogen_bonds_accepted": 0, "angle_from_the_leaving_atom": 177}], "other_imaginary_modes_counted_as_real_per_cm": ["17i"]}, {"point": "intermediate 3", "what": "an adduct", "molecules": "SiC₂H₁₀O₅ + H₃PO₄ + 3 H₂O", "free_energy_at_25_C_kJ_per_mol": {"ωB97M-V": 60.3, "PBE0-D3(BJ)": 58.6, "r²SCAN-D4": 53.9, "LC-ωPBE-D3(BJ)": 58.6, "ωB97M-V in C-PCM": 66.0}, "energy_without_thermal_terms_by_ωB97M-V_kJ_per_mol": -11.3, "centre": "Si4", "centre's_charge": 1.87, "centre's_neighbours": [{"atoms": "Si4–O3", "group": "O(C), which leaves", "length_ang": 1.721, "bond_order": 0.59, "charge": -0.74, "hydrogen_bonds_accepted": 1}, {"atoms": "Si4–O5", "group": "OH", "length_ang": 1.687, "bond_order": 0.66, "charge": -0.86, "hydrogen_bonds_accepted": 1, "angle_from_the_leaving_atom": 93}, {"atoms": "Si4–O6", "group": "OH", "length_ang": 1.661, "bond_order": 0.74, "charge": -0.9, "hydrogen_bonds_accepted": 0, "angle_from_the_leaving_atom": 97}, {"atoms": "Si4–O7", "group": "OH₂", "length_ang": 1.906, "bond_order": 0.4, "charge": -0.72, "hydrogen_bonds_accepted": 0, "angle_from_the_leaving_atom": 178}, {"atoms": "Si4–O14", "group": "OH", "length_ang": 1.689, "bond_order": 0.66, "charge": -0.87, "hydrogen_bonds_accepted": 1, "angle_from_the_leaving_atom": 92}], "imaginary_modes_counted_as_real_per_cm": ["17i"]}, {"point": "saddle 5", "what": "Between the two ends of its descents, H29 moves from O13 to O15 and H33 moves from O15 to O3.", "unstable_mode_per_cm": "429i", "that_mode_mostly_changes": ["O3–H33", "O15–H33"], "free_energy_at_25_C_kJ_per_mol": {"ωB97M-V": 74.6, "PBE0-D3(BJ)": 69.4, "r²SCAN-D4": 62.9, "LC-ωPBE-D3(BJ)": 69.6, "ωB97M-V in C-PCM": 88.0}, "energy_without_thermal_terms_by_ωB97M-V_kJ_per_mol": 6.4, "centre": "Si4", "centre's_charge": 1.87, "centre's_neighbours": [{"atoms": "Si4–O3", "group": "O(C), which leaves", "length_ang": 1.782, "bond_order": 0.52, "charge": -0.66, "hydrogen_bonds_accepted": 1}, {"atoms": "Si4–O5", "group": "OH", "length_ang": 1.65, "bond_order": 0.75, "charge": -0.9, "hydrogen_bonds_accepted": 0, "angle_from_the_leaving_atom": 92}, {"atoms": "Si4–O6", "group": "OH", "length_ang": 1.679, "bond_order": 0.68, "charge": -0.87, "hydrogen_bonds_accepted": 1, "angle_from_the_leaving_atom": 94}, {"atoms": "Si4–O7", "group": "OH₂", "length_ang": 1.87, "bond_order": 0.43, "charge": -0.72, "hydrogen_bonds_accepted": 0, "angle_from_the_leaving_atom": 178}, {"atoms": "Si4–O14", "group": "OH", "length_ang": 1.678, "bond_order": 0.68, "charge": -0.87, "hydrogen_bonds_accepted": 1, "angle_from_the_leaving_atom": 91}], "other_changing_bonds": [{"atoms": "O3–H33", "length_ang": 1.255, "bond_order": 0.37}, {"atoms": "O13–H29", "length_ang": 1.472, "bond_order": 0.21}, {"atoms": "O15–H29", "length_ang": 1.041, "bond_order": 0.62}, {"atoms": "O15–H33", "length_ang": 1.16, "bond_order": 0.47}], "other_imaginary_modes_counted_as_real_per_cm": ["78i"]}, "intermediate 1", "saddle 2", "intermediate 2", "saddle 3", "the products' complex"], "barrier_at_25_C_kJ_per_mol": {"ωB97M-V": 74.6, "PBE0-D3(BJ)": 69.4, "r²SCAN-D4": 62.9, "LC-ωPBE-D3(BJ)": 69.6, "ωB97M-V in C-PCM": 88.0}}, "net_reaction": {"about": "That bond's reaction with the neutral reagent, between separate molecules in the continuum with no explicit water, each at 1 mol/L but for water, which is pure. Against eight measured equilibria, ωB97M-V's net reactions are 28 kJ/mol (109%) too favourable for the four in which HF replaces a borate's OH, and 6 (47%) off on average for the rest.", "smiles": "CCO[Si](O)(O)O + O >> CCO + O[Si](O)(O)O", "free_energy_at_25_C_kJ_per_mol": {"ωB97M-V": -9.4, "PBE0-D3(BJ)": -10.3, "r²SCAN-D4": -10.3, "LC-ωPBE-D3(BJ)": -8.9, "CCSD(T)": -8.7, "ωB97M-V in C-PCM": -9.5}, "energy_without_thermal_terms_by_ωB97M-V_kJ_per_mol": 1.7}, "other_saddles_or_held_points": {"about": "These are the structures' own B3LYP-D4 energies, with no thermal terms, above the reactants' complex. None is on the paths above.", "list": [{"between": ["the reactants' complex", "an adduct"], "is_a_saddle": true, "energy_kJ_per_mol": 75.7, "changing_bonds_ang": ["Si–O 2.05", "O–H 1.21", "O–H 1.52", "O–H 1.20", "O–H 1.03"]}, {"between": ["the products' complex", "intermediate 3"], "is_a_saddle": true, "energy_kJ_per_mol": 76.3, "changing_bonds_ang": ["O–Si 1.93", "O–H 1.04", "O–H 1.23", "O–H 1.51", "O–H 1.48", "O–H 1.19", "O–H 1.03"]}, {"between": ["intermediate 3", "an adduct"], "is_a_saddle": true, "energy_kJ_per_mol": 81.0, "changing_bonds_ang": ["O–H 1.24", "O–H 1.50", "O–H 1.04", "O–H 1.18"]}]}, "starts_in_the_search": 9424, "series": ["Si(OH)₃ bound to a precursor's leftover group, in which what changes is the group that leaves", "Si(OH)₃–OC₂H₅ with each etchant"], "structures_ang": {"the separate cluster": ["C -0.822 2.044 0.171", "C 0.317 1.210 0.729", "O 0.790 0.260 -0.245", "Si 0.352 -1.303 -0.353", "O 1.045 -1.758 -1.764", "O -1.268 -1.535 -0.306", "O 0.834 -2.209 0.922", "H -0.507 2.576 -0.740", "H -1.138 2.791 0.916", "H -1.692 1.413 -0.074", "H 1.175 1.848 0.989", "H 0.005 0.683 1.646", "H 0.947 -2.678 -2.051", "H -1.819 -1.079 -0.959", "H 1.781 -2.262 1.120"], "the reactants' complex": ["C 1.665 2.498 2.857", "C 0.557 2.252 1.855", "O 0.663 0.914 1.301", "Si -0.356 -0.337 1.671", "O 0.272 -1.678 1.019", "O -0.512 -0.526 3.285", "O -1.858 0.012 1.138", "O 1.814 0.888 -1.025", "O -1.995 -1.534 -2.593", "P -0.451 -1.209 -2.579", "O 0.281 -2.104 -1.609", "O -0.007 -1.512 -4.086", "O -0.215 0.278 -2.398", "O -3.147 -1.952 -0.307", "O -1.950 1.709 -0.869", "O 2.912 -1.413 -1.322", "H 1.589 1.803 3.708", "H 1.595 3.527 3.244", "H 2.652 2.372 2.386", "H 0.621 2.949 1.006", "H -0.435 2.376 2.317", "H 2.021 -1.830 -1.438", "H 0.238 -0.865 3.796", "H -2.728 -1.305 0.310", "H 3.278 -1.799 -0.511", "H 2.370 0.027 -1.090", "H -1.371 1.222 -1.509", "H -1.944 0.692 0.399", "H -0.067 -2.448 -4.343", "H -2.424 -1.716 -1.688", "H -2.926 -2.826 0.051", "H -2.821 1.753 -1.292", "H 0.253 -1.824 0.032", "H 0.987 0.694 -1.631", "H 1.439 0.913 -0.084"], "saddle 1": ["C -3.108 -1.444 -1.522", "C -1.690 -0.942 -1.709", "O -1.388 0.079 -0.736", "Si -0.295 1.428 -1.041", "O -0.369 1.976 0.522", "O 0.997 0.566 -1.580", "O -1.280 2.101 -2.186", "O 1.646 -1.768 -0.355", "O 0.421 -0.511 2.984", "P -0.719 -1.375 2.313", "O -1.708 -0.442 1.588", "O -1.576 -1.865 3.559", "O -0.177 -2.490 1.482", "O 2.514 0.049 1.464", "O 0.945 3.005 -1.314", "O 3.015 2.505 0.230", "H -3.322 -2.230 -2.264", "H -3.837 -0.629 -1.659", "H -3.246 -1.875 -0.519", "H -1.557 -0.509 -2.710", "H -0.961 -1.760 -1.592", "H -0.888 1.447 1.149", "H 1.129 -0.342 -1.218", "H -0.912 2.826 -2.710", "H 0.964 -2.146 0.260", "H 2.106 -2.516 -0.764", "H 1.217 -0.288 2.403", "H -1.575 -0.265 0.453", "H -1.110 -2.475 4.157", "H 2.380 -0.632 0.756", "H 3.314 -0.225 1.939", "H 0.586 3.859 -1.022", "H 1.778 2.856 -0.761", "H 2.858 1.630 0.661", "H 3.848 2.403 -0.256"], "intermediate 1": ["C -3.540 1.676 1.506", "C -2.576 1.468 0.358", "O -1.449 0.652 0.780", "Si 0.335 1.108 0.800", "O 0.681 -0.220 1.693", "O 0.486 1.045 -0.847", "O -0.059 2.511 1.558", "O 2.207 1.624 0.860", "O 0.026 -2.396 -1.396", "P 1.501 -2.205 -1.154", "O 2.021 -0.907 -1.931", "O 2.352 -3.366 -1.849", "O 1.948 -2.154 0.285", "O -1.857 -1.836 0.454", "O -1.314 -0.212 -2.398", "O 3.868 -0.349 0.909", "H -4.394 2.282 1.164", "H -3.052 2.202 2.341", "H -3.927 0.712 1.873", "H -2.165 2.418 -0.005", "H -3.051 0.950 -0.487", "H 1.156 -0.967 1.248", "H -0.289 0.723 -1.381", "H 0.672 3.105 1.779", "H 2.894 0.863 0.863", "H 2.499 2.262 0.187", "H -1.145 -2.117 -0.181", "H 1.575 -0.084 -1.597", "H 2.069 -3.588 -2.753", "H -1.638 -0.359 0.691", "H -1.688 -2.330 1.271", "H -1.103 -0.062 -3.331", "H -0.866 -1.061 -2.165", "H 4.542 -0.284 0.215", "H 3.280 -1.103 0.640"], "saddle 2": ["C -3.390 1.503 1.801", "C -2.046 0.820 1.944", "O -1.235 1.047 0.761", "Si 0.684 1.218 0.764", "O 0.457 2.482 1.808", "O 0.556 1.530 -0.882", "O 0.878 -0.315 1.311", "O 2.461 1.387 0.691", "O -0.239 -2.034 -1.790", "P 1.188 -1.780 -2.205", "O 1.371 -0.265 -2.665", "O 1.527 -2.575 -3.555", "O 2.257 -2.173 -1.221", "O -0.821 -2.376 0.841", "O -2.128 -0.178 -1.325", "O 3.771 -0.504 -0.060", "H -3.941 1.114 0.929", "H -3.269 2.591 1.685", "H -3.996 1.313 2.701", "H -2.153 -0.266 2.081", "H -1.477 1.225 2.789", "H 1.265 2.835 2.208", "H -0.307 1.807 -1.224", "H 0.166 -0.993 1.215", "H 3.143 0.417 0.289", "H 2.791 2.196 0.270", "H -0.600 -2.374 -0.124", "H 1.079 0.415 -1.992", "H 0.840 -2.512 -4.239", "H -1.623 0.540 -0.036", "H -0.417 -3.182 1.193", "H -1.445 -0.862 -1.558", "H -2.942 -0.674 -1.148", "H 4.438 -0.203 -0.700", "H 3.159 -1.175 -0.555"], "intermediate 2": ["C -2.185 1.024 3.178", "C -0.797 0.523 2.832", "O -0.505 0.753 1.430", "Si 1.411 1.026 0.746", "O 1.607 -0.561 1.266", "O 0.712 1.206 -0.749", "O 1.383 2.264 1.845", "O 3.011 1.315 0.239", "O 1.737 -1.026 -5.008", "P 1.151 -0.797 -3.671", "O 1.437 -2.033 -2.736", "O -0.411 -0.604 -3.748", "O 1.761 0.485 -2.993", "O -1.957 -1.115 0.140", "O -1.697 0.639 -1.841", "O 0.382 -2.363 -0.364", "H -2.271 2.106 2.991", "H -2.389 0.838 4.244", "H -2.954 0.503 2.586", "H -0.694 -0.555 3.034", "H -0.026 1.056 3.400", "H 2.538 -0.834 1.284", "H -0.249 1.122 -0.947", "H 2.220 2.749 1.889", "H 0.859 -1.781 0.282", "H 3.308 0.821 -0.538", "H -1.234 -1.763 -0.047", "H 0.995 -2.093 -1.829", "H -0.892 -0.124 -2.999", "H -1.052 0.101 0.915", "H -2.652 -1.585 0.625", "H -2.049 -0.006 -1.179", "H -2.429 1.220 -2.098", "H 0.553 -3.275 -0.081", "H 1.374 0.766 -2.097"], "saddle 3": ["C -2.178 0.526 3.029", "C -0.743 0.212 2.641", "O -0.469 0.593 1.283", "Si 1.596 1.229 0.660", "O 1.946 -0.262 1.315", "O 0.909 1.248 -0.839", "O 1.174 2.461 1.677", "O 3.179 1.617 0.246", "O 0.916 -2.171 -4.353", "P 0.460 -1.298 -3.251", "O -0.130 -2.057 -2.002", "O -0.713 -0.363 -3.731", "O 1.642 -0.399 -2.724", "O -2.036 -0.974 -0.311", "O -1.622 1.210 -1.808", "O 1.280 -2.596 0.033", "H -2.384 1.603 2.935", "H -2.357 0.228 4.074", "H -2.890 -0.023 2.391", "H -0.525 -0.862 2.765", "H -0.037 0.773 3.268", "H 2.900 -0.412 1.413", "H -0.060 1.330 -1.009", "H 1.910 3.051 1.897", "H 1.486 -1.753 0.508", "H 3.307 2.426 -0.269", "H -1.510 -1.510 -0.942", "H 0.509 -2.288 -1.222", "H -1.086 0.271 -3.044", "H -0.968 -0.017 0.688", "H -2.722 -1.553 0.054", "H -2.093 0.558 -1.239", "H -2.231 1.945 -1.975", "H 2.141 -2.993 -0.170", "H 1.400 0.249 -1.988"], "the products' complex": ["C -4.136 0.891 1.110", "C -2.658 1.238 1.153", "O -2.012 1.017 -0.112", "Si 1.219 1.460 1.413", "O 0.618 2.474 2.542", "O 0.501 1.639 -0.052", "O 1.107 -0.078 1.926", "O 2.812 1.815 1.232", "O 1.083 -1.688 -0.226", "P 1.793 -1.357 -1.504", "O 1.478 0.118 -1.966", "O 1.426 -2.275 -2.709", "O 3.342 -1.527 -1.433", "O -1.630 -1.646 -0.543", "O -1.108 -2.444 -3.114", "O 4.550 -0.173 0.382", "H -4.598 1.088 2.091", "H -4.282 -0.175 0.871", "H -4.661 1.494 0.352", "H -2.143 0.649 1.933", "H -2.511 2.303 1.388", "H -0.330 2.445 2.747", "H -0.495 1.445 -0.103", "H 1.114 -0.759 1.204", "H 3.965 0.548 0.713", "H 3.079 2.697 0.932", "H -0.671 -1.720 -0.312", "H 1.101 0.729 -1.258", "H 0.421 -2.340 -2.915", "H -1.962 0.042 -0.280", "H -2.097 -2.258 0.047", "H -1.429 -1.780 -3.745", "H -1.451 -2.159 -2.230", "H 3.815 -0.994 -0.693", "H 4.749 -0.718 1.160"], "saddle 4": ["C -3.475 -1.984 -0.236", "C -2.407 -1.370 -1.120", "O -1.677 -0.363 -0.393", "Si -0.316 0.430 -1.043", "O -0.184 1.567 0.167", "O 0.806 -0.766 -1.059", "O -0.951 0.887 -2.487", "O 1.192 4.256 -1.354", "O 1.153 -1.107 2.977", "P 0.025 -1.899 2.255", "O -1.216 -0.947 2.092", "O -0.352 -2.926 3.403", "O 0.405 -2.540 0.966", "O 1.949 1.007 1.838", "O 1.480 1.575 -1.825", "O 3.667 0.681 -0.311", "H -4.059 -2.715 -0.817", "H -4.165 -1.212 0.141", "H -3.030 -2.507 0.624", "H -2.861 -0.899 -2.006", "H -1.705 -2.144 -1.473", "H -0.965 1.630 0.739", "H 0.657 -1.483 -0.395", "H -0.335 1.309 -3.103", "H 0.397 4.373 -0.808", "H 1.021 4.787 -2.148", "H 1.502 -0.251 2.491", "H -1.462 -0.735 1.126", "H -1.027 -3.582 3.156", "H 2.651 0.841 1.166", "H 1.179 1.299 1.297", "H 1.402 2.548 -1.668", "H 2.284 1.286 -1.337", "H 3.918 -0.231 -0.528", "H 4.498 1.182 -0.326"], "intermediate 3": ["C 3.101 -2.213 -1.084", "C 2.439 -0.850 -0.979", "O 1.103 -0.980 -0.479", "Si 0.490 -0.039 0.826", "O 0.747 1.415 0.009", "O 1.531 -0.591 1.998", "O -0.228 1.017 2.241", "O -0.968 -0.284 4.417", "O -0.728 1.838 -2.120", "P -2.222 1.337 -2.130", "O -3.152 2.328 -2.707", "O -2.617 1.020 -0.625", "O -2.250 -0.013 -2.923", "O -1.059 -0.690 0.656", "O -0.390 -1.714 -2.556", "O -2.159 2.683 1.597", "H 4.115 -2.115 -1.503", "H 3.180 -2.685 -0.091", "H 2.520 -2.881 -1.740", "H 3.029 -0.190 -0.322", "H 2.395 -0.362 -1.969", "H 0.676 2.231 0.526", "H 2.100 -1.322 1.717", "H -0.975 1.657 2.020", "H -0.224 -0.424 5.025", "H -1.281 -1.178 4.202", "H -0.154 1.656 -1.310", "H -0.496 0.512 3.066", "H -1.480 -0.681 -2.762", "H -2.081 0.312 -0.149", "H -1.093 -1.497 0.118", "H 0.207 -1.733 -3.320", "H 0.177 -1.444 -1.778", "H -1.815 3.567 1.392", "H -2.439 2.309 0.736"], "saddle 5": ["C 3.328 0.071 -1.748", "C 2.097 0.710 -2.365", "O 0.883 0.372 -1.663", "Si 0.393 0.838 -0.015", "O 1.259 2.240 -0.098", "O 0.999 -0.564 0.682", "O -0.169 1.297 1.708", "O -1.097 -0.411 3.443", "O -2.769 -1.196 0.522", "P -2.019 -2.612 0.518", "O -2.941 -3.618 1.113", "O -0.785 -2.416 1.544", "O -1.453 -2.890 -0.856", "O -1.226 0.790 -0.454", "O -0.183 -1.588 -2.588", "O -1.828 3.326 1.804", "H 4.213 0.308 -2.359", "H 3.510 0.447 -0.729", "H 3.223 -1.025 -1.706", "H 2.187 1.805 -2.389", "H 1.954 0.360 -3.398", "H 1.321 2.760 0.715", "H 1.560 -1.088 0.091", "H -0.817 2.067 1.763", "H -1.074 -1.264 2.957", "H -0.510 -0.532 4.205", "H -2.231 -0.440 0.162", "H -0.492 0.598 2.368", "H -0.719 -2.087 -1.847", "H -0.079 -1.801 1.208", "H -1.385 0.743 -1.409", "H -0.821 -1.310 -3.266", "H 0.328 -0.644 -2.146", "H -2.724 3.063 1.536", "H -1.933 3.690 2.698"]}, "run_times": ["search by a learned potential (OrbMol-v2) plus a model of solvation (35 atoms): 1,121 s on 32 vCPUs (AMD EPYC).", "convergence of saddles, with the descents to their ends, by B3LYP-D4 in C-PCM water, in PySCF, 9 runs (35 atoms): 718 to 1,688 s each on 16 vCPUs (AMD EPYC, Intel Xeon).", "relaxation of the lowest candidates by B3LYP-D4 in C-PCM water, in PySCF, 5 runs (35 atoms): 605 to 966 s each on 16 vCPUs (AMD EPYC, Intel Xeon).", "vibrations by B3LYP-D4 in C-PCM water, in PySCF, 10 runs (35 atoms): 1,047 to 1,674 s each on 32 vCPUs (AMD EPYC, Intel Xeon).", "def2-TZVPD single points in PySCF, in four functionals in SMD water, and in ωB97M-V also in C-PCM and a vacuum, 11 runs (35 atoms): 1,131 to 1,654 s each on 8 vCPUs (AMD EPYC, Intel Xeon).", "search by a learned potential (OrbMol-v2) plus a model of solvation, 2 runs (15 to 20 atoms): 109 to 636 s each on 16 vCPUs (AMD EPYC, Intel Xeon).", "relaxation of the lowest candidates by B3LYP-D4 in C-PCM water, in PySCF, 4 runs (3 to 15 atoms): 17 to 125 s each on 4 vCPUs (AMD EPYC).", "vibrations by B3LYP-D4 in C-PCM water, in PySCF, 2 runs (15 to 20 atoms): 134 to 343 s each on 16 vCPUs (AMD EPYC, Intel Xeon).", "relaxation of the lowest candidates by B3LYP-D4 in C-PCM water, in PySCF (20 atoms): 182 s on 8 vCPUs (AMD EPYC).", "search by a learned potential (OrbMol-v2) plus a model of solvation, 3 runs (3 to 9 atoms): 10 to 208 s each on 4 vCPUs (AMD EPYC).", "vibrations by B3LYP-D4 in C-PCM water, in PySCF, 3 runs (3 to 9 atoms): 7 to 62 s each on 4 vCPUs (AMD EPYC).", "def2-TZVPD single points in PySCF, in four functionals in SMD water, and in ωB97M-V also in C-PCM and a vacuum, 5 runs (3 to 20 atoms): 18 to 464 s each on 4 vCPUs (AMD EPYC, Intel Xeon)."]}